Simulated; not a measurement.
{"formula": "MgMn2Fe2(PO4)4", "space_group": "Pm", "property": "altermagnetism and spin splitting", "method": {"name": "r²SCAN+U (U = 1.7 eV on Mn and 2.5 eV on Fe)", "program": "dft", "known_error": "Its classing of a given order agreed with a second analysis for all 137 antiferromagnets in our tests, so it is as sure as the calculated order and structure."}, "notes": ["These values belong to the calculated collinear order, which may well not be the real one, and another order would have others.", "The remaining notes are on the crystal's structure and ground state.", "In our tests on oxides, the gap in r²SCAN with a U missed measured ones by 0.5 eV on average, and was about as often too wide as too narrow.", "r²SCAN+U can choose the wrong magnetic order, or give one to a crystal that really has none."], "caution": "The crystal's structure or ground state is in some doubt; see the notes after the results.", "values": {"is_altermagnet": false, "largest_spin_moment_within_a_sphere_μB": 4.13}, "structure": {"cell": {"a": 4.972, "b": 5.908, "c": 9.848, "beta": 92.48}, "sites": [["Mg", "1a", 0.0024, 0, 0.0015], ["Mn", "1a", -0.0072, 0, 0.6424], ["Mn", "1b", 0.4916, 0.5, 0.7062], ["Fe", "1a", 0.5962, 0, 0.1807], ["Fe", "1b", 0.1431, 0.5, 0.2167], ["P", "1a", 0.1737, 0, 0.3451], ["P", "1a", 0.4696, 0, 0.838], ["P", "1b", 0.696, 0.5, 0.0205], ["P", "1b", 0.9393, 0.5, 0.5267], ["O", "1a", 0.2615, 0, 0.4913], ["O", "1a", 0.393, 0, 0.9905], ["O", "1a", 0.7762, 0, 0.8345], ["O", "1a", 0.872, 0, 0.3198], ["O", "1b", 0.2472, 0.5, 0.5588], ["O", "1b", 0.4088, 0.5, 0.0642], ["O", "1b", 0.7248, 0.5, 0.8671], ["O", "1b", 0.9137, 0.5, 0.3701], ["O", "2c", 0.3014, 0.2038, 0.2652], ["O", "2c", 0.3333, 0.2059, 0.7693], ["O", "2c", 0.7952, 0.2983, 0.591], ["O", "2c", 0.8596, 0.2936, 0.0842]], "relaxed_in": "r²SCAN+U (U = 1.7 eV on Mn and 2.5 eV on Fe)", "starting_structure": "a calculated one from the Alexandria database"}, "ground_state": {"method": "r²SCAN+U", "program": "dft", "energy_above_hull_meV_per_atom": 74, "magnetic_order": "antiferromagnetic", "kind_of_order_is_decided_in_this_method": false}, "notes_on_the_results": {"notes": ["In the calculated order, spins are opposed in all of the Fe1–Fe2 pairs at 3.74 Å and in all of the Mn1–Mn2 pairs at 3.89 Å. An element's sites are numbered as they come in the structure. The real crystal's pattern can be another.", "It isn't an altermagnet, since a translation takes one spin's atoms to the other's, which makes the two spins' bands the same at every k-point. None of the orders that were searched is one.", "The remaining notes are on the crystal's structure and ground state.", "The magnetic order is undecided, since the lowest states are too close to rank with confidence."]}}